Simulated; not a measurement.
{"formula": "CsYbAlSe3", "space_group": "Cmcm", "property": "electric field gradients and quadrupole couplings", "method": {"name": "r²SCAN+rVV10", "program": "dft", "known_error": "In our tests on 74 crystals, 83 quadrupole couplings of various elements lay typically 10% from the measured ones, and within 25% four times in five, though small ones can be far off."}, "notes": ["The gradients are for atoms at rest. Vzz is the tensor's principal value of largest size. A coupling is the size of eQVzz/h, for the isotope's tabulated quadrupole moment Q (Stone, IAEA, INDC(NDS)-0833, 2021). A site's number counts its element's sites in the structure's order.", "Spin–orbit coupling is left out, which can move the gradients at and beside Yb. In our tests it moved some heavy elements' by next to nothing, and Bi's in Bi₂Se₃ by over half.", "The remaining notes are on the crystal's structure and ground state.", "r²SCAN binds trivalent Yb too weakly, by about 0.6 eV for each Yb atom beyond its usual error, and divalent YbCl₂ by 0.4, in our tests against measurement."], "caution": "Some of these results are doubtful; see the notes after them.", "values": {"sites": {"Cs": {"Vzz_1e21_V_per_m2": 5.37, "asymmetry": 0.61, "isotope": "133Cs", "quadrupole_coupling_size_MHz": 0.445, "highest_NQR_line_MHz": 0.092}, "Yb": {"Vzz_1e21_V_per_m2": null}, "Al": {"Vzz_1e21_V_per_m2": -2.69, "asymmetry": 0.48, "Vzz_axis": "along c", "isotope": "27Al", "quadrupole_coupling_size_MHz": 9.52, "highest_NQR_line_MHz": 2.74}, "Se1": {"Vzz_1e21_V_per_m2": 17.4, "asymmetry": 0.68}, "Se2": {"Vzz_1e21_V_per_m2": 17.3, "asymmetry": 0.19}}}, "structure": {"cell": {"a": 4.11, "b": 15.963, "c": 11.085}, "sites": [["Cs", "4c", 0, 0.2637, 0.25], ["Yb", "4a", 0, 0, 0], ["Al", "4c", 0, 0.5437, 0.25], ["Se", "4c", 0, 0.9512, 0.25], ["Se", "8f", 0, 0.3797, 0.5689]], "relaxed_in": "r²SCAN+rVV10", "starting_structure": "a calculated one from the Open Quantum Materials Database"}, "ground_state": {"method": "r²SCAN+rVV10", "program": "dft", "energy_above_hull_meV_per_atom": 63, "magnetic_order": "none"}, "notes_on_the_results": {"notes": ["In 10²¹ V/m², Vzz comes out as +7.59 (asymmetry 0.86) at Yb. That isn't given as a value, since the f shell may be partly filled, and this calculation can't be relied on for which of its orbitals are filled.", "By Löwdin's projections, Al's p orbital along the axis of Vzz holds 0.62 electrons, and the two across it 0.55 each on average. These counts move charge from anions to cations, so they compare only between sites with like neighbours, and to about 0.03 electron. In our tests an imbalance of under 0.2 electron followed the gradient poorly.", "At Cs, Se1 and Se2, a coarser mesh of k-points may change the gradient by up to a quarter, or by 0.04 × 10²¹ V/m² where it is small.", "Where the asymmetry is near 1, Vzz's sign and axis say little.", "The remaining notes are on the crystal's structure and ground state.", "r²SCAN puts ytterbium's filled 4f states too high, which often closes a gap. In that functional the crystal's electrons nearly fill whole bands, so the real one may well be a semiconductor.", "Spin–orbit coupling takes the ground state's density of states at the Fermi level from 0.26 to 1.28 per eV per atom. So large a change may come from a sharp peak, and is then unreliable."]}, "run_times": {"this_property": ["r²SCAN+rVV10 single point with electric field gradients, 2 runs (12 atoms): 37 s (288 k-points) and 42 s (640 k-points) on 16 vCPUs.", "r²SCAN+rVV10 single point (12 atoms, 288 k-points): 15 s on 16 vCPUs (AMD EPYC).", "Together these used 25 vCPU-minutes."]}}